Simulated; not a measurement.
{"material": "Sr(111) on CaF₂(111) (fluorite structure)", "family": "metal films on oxides and halides", "design": {"metal": "Sr(111)", "substrate": "CaF2(111)"}, "interface": "Sr(111) on CaF₂(111) (fluorite structure)", "metal_structure": "fcc", "model": "A clean film on a clean face, at 0 K. It is strained to a common cell with at least six of its atoms to a layer, and never to a smaller one or a multiple of that, even where the two lattices match, so it usually meets the face at many different sites. The work of adhesion is the work to part them, or twice the metal's surface energy if that is less. The contact angle follows from it by the Young–Dupré equation.", "method": "r²SCAN+rVV10 with PAW at 450 eV, in the DFT code. The learned potential PET-MAD searched for the face's reconstruction and the film's placing, and DFT relaxed the lowest that it found, with the ceramic's lower half held and the film's outer layers rigid. There is no dipole correction. Each material's crystal and surface energy, and an insulator's band edges, were calculated once beforehand, and aren't among this design's timed runs.", "check_against_measurements": {"summary": "The work of adhesion was compared with published wetting, mostly read at second hand (Harding 1970, Ogino 1973, Li 1992, Gladkikh 2015, and others). Nearly all is of liquid drops, whose works were divided by 0.78, the median ratio of the liquids' measured tensions to the calculated surface energies. On 46 pairs, changes were 0.73 J/m² off, against 0.84 for predicting none, but changes of substrate alone were no better than predicting none, and Fe, Co and Ni on silica came out about 1 J/m² too low. So the least change is supported only for a change of metal. A single contact angle, fitted to all pairs, does better, at 0.60. Pairs that reacted in the laboratory were left out, though some are allowed here, such as Ti on MgO. The angle was not scored, and the height and the barrier are unchecked. Three pairs that were found later, on Y₂O₃ and BaTiO₃, were missed by 0.4 to 0.6 J/m², and leave those figures nearly as they are. Only 16 of the listed crystals were compared, so the rest are unchecked, as are films of Sb, Bi and compounds.", "properties": {"work of adhesion": {"bar": "missed, with an error in a change of 0.73 J/m² where at most 0.45 was allowed, and 73% of signs right where 80% were needed", "least_change_taken_as_resolved": "0.8 J/m²"}}, "failed": {"a work of adhesion's change between two substrates": "an error in a change of 0.68 J/m², against a bar of 0.45 and 0.60 for predicting no change"}}, "work_of_adhesion_J_per_m2": 0.28, "work_to_part_J_per_m2": 0.28, "work_to_part_before_sides_relax_J_per_m2": 0.51, "work_to_part_by_PET_MAD_J_per_m2": 0.51, "given_back_as_sides_relax_J_per_m2": {"film": 0.03, "ceramic": 0.19}, "contact_angle_degrees": 110, "metal_surface_energy_J_per_m2": 0.43, "ceramic_surface_energy_mean_of_both_faces_J_per_m2": 0.6, "first_layer_above_highest_ceramic_atom_angstrom": 2.43, "first_layer_to_nearest_ceramic_atom": {"Sr–F": {"least_angstrom": 2.44, "mean_angstrom": 2.87, "film_atoms": 7, "film_atoms_near_the_least": 4, "near_means_within_angstrom": 0.35}, "Sr–Ca": {"least_angstrom": 3.88, "mean_angstrom": 3.98, "film_atoms": 7, "film_atoms_near_the_least": 7, "near_means_within_angstrom": 0.35}}, "in_the_top_angstrom_of_a_cell_of_the_bare_face": "1 F and 1 Ca", "area_angstrom2": 114.3, "film_principal_strains": [0.0125, 0.0125], "angle_as_laid_between_film_shortest_in_plane_bond_and_face_shortest_repeat_degrees": 19.1, "k_mesh": [3, 3, 1], "electron_barrier_with_HSE06_edges_eV": 1.58, "ceramic_HSE06_gap_on_its_mesh_eV": 9.53, "barrier_range_over_the_middle_atoms_eV": 0.35, "barrier_definition": "The bulk's HSE06 conduction edge, lined up on the electrostatic potential at the slab's middle atoms, less the slab's r²SCAN+rVV10 Fermi level. The range is the span of those atoms' line-ups. That span is between single sites of a thin, relaxed slab, and isn't the mean's error. In 173 test designs the innermost atoms alone moved the mean by at most about 0.25 eV.", "bulk_HSE06_and_r2SCAN_edges_seconds_on_16_CPUs": 4, "structure_relaxed_by_PET_MAD": {"cell_angstrom": [[11.489, 0.0, 0.0], [5.745, 9.95, 0.0], [0.0, 0.0, 32.294]], "elements": ["F", "F", "F", "F", "F", "F", "F", "F", "F", "Ca", "Ca", "Ca", "Ca", "Ca", "Ca", "Ca", "Ca", "Ca", "F", "F", "F", "F", "F", "F", "F", "F", "F", "F", "F", "F", "F", "F", "F", "F", "F", "F", "Ca", "Ca", "Ca", "Ca", "Ca", "Ca", "Ca", "Ca", "Ca", "F", "F", "F", "F", "F", "F", "F", "F", "F", "F", "F", "F", "F", "F", "F", "F", "F", "F", "Ca", "Ca", "Ca", "Ca", "Ca", "Ca", "Ca", "Ca", "Ca", "F", "F", "F", "F", "F", "F", "F", "F", "F", "Sr", "Sr", "Sr", "Sr", "Sr", "Sr", "Sr", "Sr", "Sr", "Sr", "Sr", "Sr", "Sr", "Sr", "Sr", "Sr", "Sr", "Sr", "Sr", "Sr", "Sr", "Sr", "Sr", "Sr", "Sr", "Sr", "Sr", "Sr"], "positions_angstrom": [[3.834, 2.212, 5.5], [5.749, 5.528, 5.5], [7.664, 8.845, 5.5], [7.664, 2.212, 5.5], [9.579, 5.528, 5.5], [11.494, 8.845, 5.5], [11.494, 2.212, 5.5], [13.409, 5.528, 5.5], [15.324, 8.845, 5.5], [1.916, 1.104, 6.313], [3.831, 4.42, 6.313], [5.746, 7.737, 6.313], [5.746, 1.104, 6.313], [7.661, 4.42, 6.313], [9.576, 7.737, 6.313], [9.576, 1.104, 6.313], [11.491, 4.42, 6.313], [13.406, 7.737, 6.313], [5.747, 9.95, 7.116], [1.917, 3.316, 7.116], [3.832, 6.633, 7.116], [9.577, 9.95, 7.116], [5.747, 3.316, 7.116], [7.662, 6.633, 7.116], [13.407, 9.95, 7.116], [9.577, 3.316, 7.116], [11.492, 6.633, 7.116], [1.916, 1.105, 8.659], [3.83, 4.422, 8.659], [5.745, 7.739, 8.659], [5.745, 1.105, 8.659], [7.66, 4.422, 8.659], [9.575, 7.739, 8.659], [9.575, 1.105, 8.659], [11.49, 4.422, 8.659], [13.405, 7.739, 8.659], [0.0, 0.0, 9.454], [1.915, 3.317, 9.454], [3.83, 6.633, 9.454], [3.83, 0.0, 9.454], [5.745, 3.317, 9.454], [7.66, 6.633, 9.454], [7.66, 0.0, 9.454], [9.574, 3.317, 9.454], [11.489, 6.633, 9.454], [3.86, 2.242, 10.403], [5.686, 5.535, 10.418], [7.675, 8.852, 10.346], [7.638, 2.179, 10.356], [9.542, 5.538, 10.33], [11.502, 8.844, 10.338], [11.476, 2.24, 10.345], [13.435, 5.477, 10.394], [15.354, 8.849, 10.347], [17.326, 10.015, 11.952], [13.421, 3.206, 12.07], [15.226, 6.689, 12.103], [9.641, 9.972, 11.924], [5.799, 3.356, 12.069], [7.582, 6.666, 11.947], [13.413, 9.86, 11.984], [9.494, 3.358, 11.917], [11.483, 6.6, 11.858], [3.898, 2.172, 12.709], [5.706, 5.585, 12.725], [7.721, 8.843, 12.618], [7.681, 2.167, 12.599], [9.556, 5.577, 12.597], [11.468, 8.782, 12.62], [11.407, 2.274, 12.591], [13.329, 5.473, 12.678], [15.406, 8.932, 12.577], [2.283, 0.806, 13.926], [3.815, 4.377, 13.808], [5.613, 7.9, 13.783], [5.95, 1.117, 13.794], [7.706, 4.731, 13.852], [9.577, 7.729, 13.544], [9.582, 1.132, 13.512], [11.416, 4.382, 13.58], [12.914, 7.47, 13.942], [7.896, 5.509, 16.283], [3.787, 4.266, 16.34], [11.128, 2.856, 16.595], [6.915, 1.238, 16.328], [8.625, 9.992, 16.302], [16.256, 8.428, 16.365], [12.058, 7.09, 16.277], [10.328, 5.188, 19.83], [6.248, 3.734, 19.767], [2.147, 2.318, 19.827], [9.499, 0.876, 19.827], [11.148, 9.424, 19.782], [7.061, 8.003, 19.782], [14.438, 6.585, 19.782], [12.775, 4.694, 23.292], [8.672, 3.272, 23.292], [4.568, 1.851, 23.292], [0.465, 0.429, 23.292], [13.596, 8.958, 23.292], [9.492, 7.536, 23.292], [5.389, 6.115, 23.292], [7.851, 5.641, 26.794], [3.748, 4.22, 26.794], [11.134, 2.798, 26.794], [7.03, 1.377, 26.794], [8.672, 9.906, 26.794], [16.058, 8.484, 26.794], [11.954, 7.063, 26.794]]}, "structure_relaxed_by_DFT": {"cell_angstrom": [[11.489, 0.0, 0.0], [5.745, 9.95, 0.0], [0.0, 0.0, 32.294]], "elements": ["F", "F", "F", "F", "F", "F", "F", "F", "F", "Ca", "Ca", "Ca", "Ca", "Ca", "Ca", "Ca", "Ca", "Ca", "F", "F", "F", "F", "F", "F", "F", "F", "F", "F", "F", "F", "F", "F", "F", "F", "F", "F", "Ca", "Ca", "Ca", "Ca", "Ca", "Ca", "Ca", "Ca", "Ca", "F", "F", "F", "F", "F", "F", "F", "F", "F", "F", "F", "F", "F", "F", "F", "F", "F", "F", "Ca", "Ca", "Ca", "Ca", "Ca", "Ca", "Ca", "Ca", "Ca", "F", "F", "F", "F", "F", "F", "F", "F", "F", "Sr", "Sr", "Sr", "Sr", "Sr", "Sr", "Sr", "Sr", "Sr", "Sr", "Sr", "Sr", "Sr", "Sr", "Sr", "Sr", "Sr", "Sr", "Sr", "Sr", "Sr", "Sr", "Sr", "Sr", "Sr", "Sr", "Sr", "Sr"], "positions_angstrom": [[3.834, 2.212, 5.5], [5.749, 5.528, 5.5], [7.664, 8.845, 5.5], [7.664, 2.212, 5.5], [9.579, 5.528, 5.5], [11.494, 8.845, 5.5], [11.494, 2.212, 5.5], [13.409, 5.528, 5.5], [15.324, 8.845, 5.5], [1.916, 1.104, 6.313], [3.831, 4.42, 6.313], [5.746, 7.737, 6.313], [5.746, 1.104, 6.313], [7.661, 4.42, 6.313], [9.576, 7.737, 6.313], [9.576, 1.104, 6.313], [11.491, 4.42, 6.313], [13.406, 7.737, 6.313], [5.747, 9.95, 7.116], [1.917, 3.316, 7.116], [3.832, 6.633, 7.116], [9.577, 9.95, 7.116], [5.747, 3.316, 7.116], [7.662, 6.633, 7.116], [13.407, 9.95, 7.116], [9.577, 3.316, 7.116], [11.492, 6.633, 7.116], [1.916, 1.105, 8.659], [3.83, 4.422, 8.659], [5.745, 7.739, 8.659], [5.745, 1.105, 8.659], [7.66, 4.422, 8.659], [9.575, 7.739, 8.659], [9.575, 1.105, 8.659], [11.49, 4.422, 8.659], [13.405, 7.739, 8.659], [0.0, 0.0, 9.454], [1.915, 3.317, 9.454], [3.83, 6.633, 9.454], [3.83, 0.0, 9.454], [5.745, 3.317, 9.454], [7.66, 6.633, 9.454], [7.66, 0.0, 9.454], [9.574, 3.317, 9.454], [11.489, 6.633, 9.454], [3.861, 2.238, 10.272], [5.689, 5.535, 10.285], [7.668, 8.837, 10.224], [7.639, 2.176, 10.272], [9.574, 5.536, 10.206], [11.494, 8.852, 10.216], [11.467, 2.245, 10.251], [13.422, 5.473, 10.275], [15.367, 8.858, 10.262], [17.382, 10.038, 11.817], [13.446, 3.174, 11.891], [15.187, 6.686, 11.898], [9.63, 9.97, 11.744], [5.786, 3.358, 11.884], [7.64, 6.605, 11.749], [13.395, 9.813, 11.84], [9.469, 3.4, 11.78], [11.497, 6.641, 11.708], [3.905, 2.154, 12.662], [5.699, 5.579, 12.642], [7.71, 8.794, 12.545], [7.674, 2.214, 12.595], [9.588, 5.576, 12.541], [11.458, 8.817, 12.583], [11.425, 2.273, 12.57], [13.342, 5.475, 12.627], [15.421, 8.928, 12.574], [2.42, 0.726, 13.772], [3.797, 4.386, 13.566], [5.752, 7.786, 13.284], [5.862, 1.083, 13.502], [7.677, 4.748, 13.641], [9.577, 7.731, 13.308], [9.571, 1.15, 13.121], [11.437, 4.428, 13.247], [12.762, 7.378, 13.825], [7.79, 5.422, 16.074], [3.7, 4.28, 16.118], [10.985, 2.837, 16.566], [6.794, 1.228, 16.241], [8.49, 10.064, 16.128], [16.136, 8.432, 16.506], [12.011, 7.081, 16.131], [10.27, 5.198, 19.74], [6.188, 3.742, 19.629], [2.1, 2.3, 19.712], [9.418, 0.872, 19.792], [11.087, 9.407, 19.673], [7.039, 7.987, 19.713], [14.356, 6.54, 19.719], [12.767, 4.677, 23.188], [8.664, 3.256, 23.188], [4.56, 1.834, 23.188], [0.457, 0.413, 23.188], [13.588, 8.941, 23.188], [9.485, 7.52, 23.188], [5.381, 6.098, 23.188], [7.843, 5.625, 26.69], [3.74, 4.203, 26.69], [11.126, 2.782, 26.69], [7.023, 1.36, 26.69], [8.664, 9.889, 26.69], [16.05, 8.468, 26.69], [11.947, 7.046, 26.69]]}, "notes_on_the_results": {"warnings": ["The ceramic's top, from which the height is taken, is at its highest F, and 0.45 Å above the bare face's. Of the atoms in its outer 1 Å, 5 of 9 F have risen by 0.13 to 0.45 Å and 2 of 9 F have sunk by 0.13 to 0.25 Å. The rest have kept their heights within 0.1 Å."]}, "run_times": ["search of a film's placings with PET-MAD (109 atoms): 116 s on 16 vCPUs (Intel Xeon).", "r²SCAN+rVV10 relaxation of a slab, 5 runs (28 to 109 atoms): 33 to 886 s each on 16 vCPUs (AMD EPYC).", "r²SCAN+rVV10 levels of a slab (109 atoms): 90 s on 16 vCPUs (AMD EPYC)."]}